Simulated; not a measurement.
{"property": "binding of a point defect to a dislocation", "host": "SiC", "host_structure": "zinc-blende", "dislocation": "30° Shockley partial", "burgers_vector": "1/6⟨112⟩, 1.78 Å long", "line": "⟨110⟩", "glide_plane": "{111}", "core": "C core", "form": "glide set, with its core atoms paired along the line", "defect": "Sc in place of Si", "series": ["Substitutes for Si, and its vacancy, at the 30° Shockley partial (C core) in 3C-SiC, by defect", "Sc in place of Si at the dislocations of 3C-SiC, by dislocation"], "definition": "The defect's energy in the perfect crystal less that at its best place found at the core, each over the same cell without it, so that a positive value means attraction. The defect is defined by the atoms added and removed, and may take any shape. The main value has the Fermi level at the middle of each method's own gap, and on each side the charge that HSE06 makes stable there, among those found. The cores' own bands keep their filling.", "cell": "A periodic cell of 576 atoms, 12.3 Å long along the line, has two straight dislocations of opposite sign, joined by a ribbon of intrinsic stacking fault. Each lies 15 Å from the nearest other, and the cell was strained to cancel its mean stress, except along the line. The two cores are chemically unlike. One dislocation takes the defect.", "method": "Plane-wave PAW DFT in our DFT code, at 0 K, with no vibrations or spin–orbit coupling. Every run has a cutoff of 330 eV (the middle of its fade, and below the program's default for many elements) and Gaussian smearing of 0.01 eV. r²SCAN relaxed the structures, at its own lattice. The values in HSE06 and a dielectric-dependent r²SCAN hybrid (15.3% exact exchange, which is 1/ε∞ in r²SCAN) are single points on those. Each supercell's energy follows our DFT code's search for lower electronic states, magnetic ones included. The reference is a perfect supercell of 576 atoms with the same length along the line. Forces are under 0.02 eV/Å, at the k-point (¼, ¼, ¼). Charged cells have Kumagai and Oba's correction, with r²SCAN's static permittivity (a mean of 9.8), and the two cells are aligned by the potential at the atoms farthest from the cores. A charge counts only where our own test finds its carriers bound to the defect, and not spread through the cell or along a core. A carrier that only a hybrid's own relaxation would trap is missed.", "search": "At the core the learned potential PET-MAD made 67 relaxations, from unlike sites and from random leaps. At each charge of the main search another learned potential relaxed 47 starts. DFT relaxed 18 structures: the lowest of those and some sites picked for their strain or bonding, and at other charges its own lowest and some with a bond opened. The perfect crystal was searched likewise, with 3 in DFT.", "known_errors": "This kind of calculation missed its small check against measurements. In Si, r²SCAN binds neutral O 44% and neutral B 90% more strongly than measured, and neutral Au 53% more weakly, though measurements average over sites. A weaker check of sites, mostly against images of nitride alloys, passed with 9 of 10: in eight cases in GaN, AlN and diamond (four from one experiment) r²SCAN puts the solute on the observed side of the core, as its size alone would, and in GaN it picks the dislocation that gathers more Al, but not the one that gathers more Mg. Binding energies in other hosts, and the charge levels, are unchecked. In 15 repeats, a cell with 1.8 times the atoms changed r²SCAN's binding by 0.025 eV (3%) on average, and by up to 0.08 eV (20%) for a charged dopant in GaAs. In 5, a longer line changed it by 0.016 eV (1%) on average. In 29 random cases, two searches from different seeds, one twice as wide and neither with exchanges of atoms, gave main values within 0.05 eV in 25. For a vacancy and an interstitial in SiC they differed by 0.6 and 0.7 eV (19 and 66%). In 6 cases the energy at some charge differed by over 0.1 eV, so the other charges and the levels are less sure. On 67 bindings in 14 semiconductors, r²SCAN in VASP differed by 0.024 eV (2%) on average, and at most by 0.18 eV (43%), for Cu in InP. That leaves out five in which VASP ended in another spin state, and those in which it gave no value. In 58 tests of r²SCAN, PBEsol and RPBE on small cells, these settings gave forces within 0.5% of those at 600 eV with the default cores.", "charge": {"at_the_core": -1, "in_the_perfect_crystal": -1}, "binding_energy_eV": {"r²SCAN": 1.23, "HSE06": 1.23, "dielectric-dependent r²SCAN hybrid": 1.27}, "agreement": "All find attraction. They span 0.04 eV, or 3% of their mean size.", "by_charge": {"+1": {"r²SCAN at the core": "4 C at 2.11–2.13 Å, 0.0 μB, but not stable while the clean core is neutral, so the core itself may hold these carriers", "r²SCAN in the perfect crystal": "leaves holes in a band"}, "0": {"r²SCAN at the core": "4 C at 2.10–2.25 Å, 1.0 μB", "r²SCAN in the perfect crystal": "4 C at 2.10–2.16 Å, 1.0 μB", "binding_eV": {"r²SCAN": 1.68, "HSE06": 1.76}}, "−1": {"r²SCAN at the core": "4 C at 2.10–2.18 Å, 0.0 μB", "r²SCAN in the perfect crystal": "4 C at 2.10–2.11 Å, 0.0 μB", "binding_eV": {"r²SCAN": 1.23, "HSE06": 1.23}}}, "charge_levels": {"about": "Transitions between the charges that count, in eV above the perfect crystal's valence edge, so with no shallow, hydrogen-like ones. HSE06 has only the charges that r²SCAN makes stable in or near its gap, at the core or in the crystal. The core's are given only within the window in which the clean core stays neutral, as judged by the clean array's bands and by opening a bond to trap two carriers.", "r²SCAN": {"crystal's_gap": 1.72, "in_the_perfect_crystal": {"0/−1": 0.31}, "window": [0.49, 1.72], "at_the_core": {"0/−1": 0.76}, "binding_eV_with_the_Fermi_level_at_the_window's_ends": [1.5, 1.23]}, "HSE06": {"crystal's_gap": 2.23, "in_the_perfect_crystal": {"0/−1": 0.57}, "window": [0.53, 2.23], "at_the_core": {"0/−1": 1.1}, "binding_eV_with_the_Fermi_level_at_the_window's_ends": [1.76, 1.23]}}, "by_place": {"about": "r²SCAN's binding at each unlike place that it relaxed, with the charge −1 there and in the perfect crystal.", "columns": ["x from the core's middle (Å)", "y", "the clean site's volume (% over the crystal's)", "nearest atoms", "binding (eV)"], "rows": [[0.2, 2.7, 4.5, "4 C at 2.10–2.18 Å", 1.23], [0.2, 2.7, 6.4, "4 C at 2.11–2.18 Å", 1.2], [-1.7, 0.2, 10.6, "4 C at 2.14–2.16 Å", 1.08], [1.3, 0.2, 10.7, "4 C at 2.14–2.17 Å", 1.06], [1.5, 0.3, -0.3, "4 C at 2.05–2.14 Å", 0.05], [-6.4, -7.3, 0.1, "4 C at 2.10–2.11 Å", 0.03, "between the dislocations"], [0.7, -4.9, -3.4, "4 C at 2.04–2.10 Å", -0.59]]}, "structures_in_r²SCAN": {"about": "Of the main states. Atoms are given in Å from the guest, with z along the line, and at the core y normal to {111}. The crystal's nearest neighbours are 1.89 Å apart. A Löwdin charge depends on its basis, and suits only a comparison of the two places.", "clean_core": {"period_ang": 6.16, "in_6.16_ang_of_line": {"rings_of_3_4_5_or_7_atoms": {"5": 3}, "atoms_without_their_four_usual_neighbours": {"C bonded to 1 C and 3 Si": 2}}, "shortest_and_longest_bonds_ang": {"Si–C": [1.81, 1.98], "C–C": [1.74, 1.74]}, "least_and_greatest_bond_angle_deg": [89, 128]}, "at_the_core": {"ang_from_the_core's_middle": 2.7, "side": "away from the extra half-plane (stretched)", "clean_site's_Voronoi_volume_percent_over_the_crystal's": 4.5, "clean_site's_neighbours": {"C": 4}, "electron's_potential_energy_at_the_clean_site_over_the_far_atoms'_eV": -0.24, "nearest_atoms": "4 C at 2.10–2.18 Å", "ang_off_its_site": 0.2, "host_atoms_that_moved_over_0.3_bonds": 0, "Lowdin_charge_e": 1.08, "moment_added_to_the_cell_muB": 0.0, "charge_correction_eV": 0.08, "atoms": ["Sc 0.00 0.00 0.00", "C 1.11 -0.59 -1.68", "C -2.02 -0.58 -0.50", "C 0.11 2.16 -0.20", "C 1.26 -0.63 1.67", "Si -2.70 0.12 1.07", "Si 0.18 0.03 2.96", "Si 1.25 -2.41 -1.20", "Si -0.79 2.66 1.30", "C -1.69 -0.54 2.59", "C -0.37 -3.14 -0.33", "Si 0.13 0.05 -3.21", "Si -2.04 -2.41 -0.67", "Si 2.84 0.10 -1.55", "Si 1.90 2.65 -0.11", "Si -0.79 2.65 -1.76", "Si 1.35 -2.45 1.76", "Si 2.92 0.10 1.57", "Si -2.70 0.11 -2.02"]}, "in_the_perfect_crystal": {"nearest_atoms": "4 C at 2.10–2.11 Å", "ang_off_its_site": 0.01, "host_atoms_that_moved_over_0.3_bonds": 0, "Lowdin_charge_e": 1.04, "moment_added_to_the_cell_muB": 0.0, "charge_correction_eV": 0.08, "atoms": ["Sc 0.00 0.00 0.00", "C 1.00 -0.71 1.71", "C 1.00 -0.71 -1.71", "C 0.00 2.11 0.00", "C -1.98 -0.71 0.00", "Si 0.02 -0.02 3.10", "Si 0.02 -0.02 -3.10", "Si -2.70 -0.02 1.54", "Si -0.88 2.55 1.54", "Si -2.70 -0.02 -1.54", "Si -0.88 2.55 -1.54", "Si 1.78 2.55 0.00", "Si -1.81 -2.53 0.00", "Si 2.69 -0.02 1.57", "Si 2.69 -0.02 -1.57", "Si 0.91 -2.53 1.57", "Si 0.91 -2.53 -1.57"]}}, "run_times": ["r²SCAN relaxation of the host alone in the dipole's cell, with a search for lower electronic states, in our DFT code (576 atoms): 290 s on 16 vCPUs (AMD EPYC).", "a search of a defect's sites and shapes, with the learned potential PET-MAD, 2 runs (576 atoms): 283 to 379 s each on 16 vCPUs (AMD EPYC, Intel Xeon).", "r²SCAN relaxation of the defect in the dipole's cell, with a search for lower electronic states, in our DFT code, 18 runs (576 atoms): 22 to 102 s each on one H100.", "relaxations with a learned potential, and not DFT, 6 runs (576 atoms): 5 to 16 s each on one shared H100.", "HSE06 single point of the defect in the dipole's cell, with a search for lower electronic states, in our DFT code, 2 runs (576 atoms): 31 to 39 s each on one H100.", "HSE06 single point of the host alone in the dipole's cell, with a search for lower electronic states, in our DFT code (576 atoms): 27 s on one H200.", "r²SCAN relaxation of carriers that the clean core traps, in the dipole's cell, with a search for lower electronic states, in our DFT code, 2 runs (576 atoms): 24 to 25 s each on one H100.", "HSE06 single point of carriers that the clean core traps, in the dipole's cell, with a search for lower electronic states, in our DFT code (576 atoms): 36 s on one H100.", "dielectric-dependent r²SCAN hybrid single point of the defect in the dipole's cell, with a search for lower electronic states, in our DFT code (576 atoms): 43 s on one H100.", "dielectric-dependent r²SCAN hybrid single point of the host alone in the dipole's cell, with a search for lower electronic states, in our DFT code (576 atoms): 38 s on one H200.", "r²SCAN relaxation of the host alone in the perfect supercell, with a search for lower electronic states, in our DFT code (576 atoms): 245 s on 16 vCPUs (AMD EPYC).", "r²SCAN relaxation of the defect in the perfect supercell, with a search for lower electronic states, in our DFT code, 3 runs (576 atoms): 21 to 105 s each on one H100.", "HSE06 single point of the defect in the perfect supercell, with a search for lower electronic states, in our DFT code, 2 runs (576 atoms): 31 to 34 s each on one H100.", "HSE06 single point of the host alone in the perfect supercell, with a search for lower electronic states, in our DFT code (576 atoms): 29 s on one H200.", "dielectric-dependent r²SCAN hybrid single point of the defect in the perfect supercell, with a search for lower electronic states, in our DFT code (576 atoms): 42 s on one H100.", "dielectric-dependent r²SCAN hybrid single point of the host alone in the perfect supercell, with a search for lower electronic states, in our DFT code (576 atoms): 36 s on one H200."]}